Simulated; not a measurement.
{"formula": "LaRh5Sn2", "space_group": "Immm", "property": "relaxed structure and formation energy", "method": {"name": "r²SCAN", "program": "dft", "known_error": "On alloys and other crystals with few anions or none in our tests, it missed measured formation enthalpies by 0.05 eV per atom and volumes by 1.5% on average. Its competing phases and elements may have used any of our builds. Put on one zero, their energies agreed within 0.13 meV per atom in nine of ten, but about one magnetic run in fifty ended in another state."}, "notes": ["A learned potential took the relaxation's first steps, and DFT finished it. No distortion of lower symmetry was looked for, except any that an order of spins or orbitals brings, so the crystal may be unstable against one.", "The values with spin–orbit coupling rest on a further run, with no atom moved and the spins started along c. All the others leave it out.", "The hull is built from a list of measured and predicted phases of these elements, in the same method. Most of those were relaxed by a learned potential and then loosely by DFT, which in a few left the potential's cell as it was.", "In our tests the cohesive energies of 22 transition metals missed by 0.4 eV per atom on average, and a compound carries its elements' errors in proportion.", "The states at the Fermi level are averaged over about 0.1 eV.", "A label such as Rh1 counts that element's sites, in the structure's order.", "The formation energy is relative to double hcp La, fcc Rh and grey Sn.", "Our list of phases has no other structure of this formula, so none was compared.", "r²SCAN puts grey tin, the reference for Sn, about 0.1 eV per atom too far below white tin, the metal (against the real difference in Mehl et al., arXiv:2010.07168). So a metal's formation energy can be about 0.1 eV too high for each Sn atom, as our fit to measured intermetallics also finds, with a wide scatter. That changes its energy above the hull only where elemental Sn is a competing phase.", "The magnetic orders were compared without spin–orbit coupling, which is strong on Rh, and can change which is lowest."], "caution": "Some of these results are doubtful; see the notes after them.", "values": {"formation_energy_eV_per_atom": -0.435, "energy_above_hull_meV_per_atom": 137, "cohesive_energy_eV_per_atom": 5.14, "band_gap_eV": 0.0, "states_at_fermi_level_per_eV_per_atom": 0.67, "unenhanced_sommerfeld_coefficient_mJ_per_K2_per_mol_of_atoms": 1.59, "density_g_per_cm3": 9.84, "volume_Å3_per_atom": 18.79, "magnetic_order": "antiferromagnetic", "kind_of_order_is_decided_in_this_method": true, "net_moment_μB_per_formula_unit": 0.0, "formation_energy_with_spin_orbit_eV_per_atom": -0.432, "band_gap_with_spin_orbit_eV": 0.0, "states_at_fermi_level_with_spin_orbit_per_eV_per_atom": 0.69, "dimensions_of_bonding": 3, "is_polar": false, "nearest_neighbours_Å": {"Rh–Sn": 2.57, "La–Rh": 3.2}, "neighbours": {"La": "10 Rh (8 at 3.20 and 2 at 3.46 Å), 4 Sn at 3.48 Å and 2 La at 3.99 Å", "Rh1": "2 Sn at 2.59 Å, 8 Rh at 2.78 Å and 2 La at 3.46 Å", "Rh2": "3 Sn (1 at 2.57 and 2 at 2.71 Å), 4 Rh (1 at 2.73, 1 at 2.74 and 2 at 2.78 Å) and 2 La at 3.20 Å", "Sn": "7 Rh (2 at 2.57, 1 at 2.59 and 4 at 2.71 Å) and 2 La at 3.48 Å"}, "shortest_distances_of_other_pairs_Å": {"Sn–Sn": 3.99}, "lowest_mixture_of_other_formulas": [{"formula": "LaRh3Sn2", "space_group": "P6mm", "share_of_atoms": 0.75, "formation_energy_eV_per_atom": -0.762, "structure_is_by_analogy": true}, {"formula": "Rh", "share_of_atoms": 0.25}], "energy_above_that_mixture_meV_per_atom": 137}, "structure": {"cell": {"a": 3.992, "b": 6.924, "c": 10.879}, "sites": [["La", "2a", 0, 0, 0], ["Rh", "2d", 0.5, 0, 0.5], ["Rh", "8l", 0, 0.197, 0.3741], ["Sn", "4j", 0.5, 0, 0.2623]], "relaxed_in": "r²SCAN", "before_relaxation": {"source": "a calculated one from the Alexandria database", "space_group": "Immm", "cell": {"a": 4.011, "b": 6.928, "c": 11.059}, "sites": [["La", "2a", 0, 0, 0], ["Rh", "2d", 0.5, 0, 0.5], ["Rh", "8l", 0, 0.1999, 0.3749], ["Sn", "4j", 0.5, 0, 0.2637]]}}, "notes_on_the_results": {"notes": ["DFT often gives a metal weak moments that the real one lacks, so this one's may not be real."]}, "run_times": {"relaxation_and_ground_state": ["The learned potential PET-MAD, first guess at the structure, which DFT may not use (8 atoms): 11 s on 4 vCPUs (AMD EPYC).", "r²SCAN single point, 5 runs (8 atoms): from 11 s (288 k-points, light settings) to 28 s (320 k-points, spin-polarised, light settings) on 4 vCPUs (Intel Xeon), summing to 96 s.", "r²SCAN single point, 6 runs (spin-polarised): from 8 s (16 atoms, 144 k-points, light settings) to 31 s (16 atoms, 150 k-points, light settings) on 16 vCPUs (Intel Xeon), summing to 2.1 min.", "r²SCAN relaxation (8 atoms, 288 k-points, spin-polarised, 6 steps): 18 s on 16 vCPUs (Intel Xeon).", "r²SCAN single point with band energies (16 atoms, 324 k-points, bands at 150 k-points, spin-polarised): 57 s on 16 vCPUs (Intel Xeon).", "r²SCAN single point with density of states (16 atoms, 72 k-points, 576-point k-mesh for the density of states, spin-polarised): 28 s on 16 vCPUs (Intel Xeon).", "r²SCAN+SOC single point with density of states (16 atoms, 72 k-points, 576-point k-mesh for the density of states): 2.0 min on 16 vCPUs (Intel Xeon).", "Together these used 99 vCPU-minutes."]}}